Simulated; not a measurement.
{"formula": "CaPu(BO3)2", "space_group": "R-3", "property": "relaxed structure and formation energy", "method": {"name": "r²SCAN", "program": "dft", "known_error": "On compounds of Pa to Cm in our tests, with or without rVV10, it missed over 50 measured formation enthalpies by 0.07 to 0.08 eV per atom and 147 volumes by 2.2% on average."}, "notes": ["A learned potential took the relaxation's first steps, and DFT finished it. No distortion of lower symmetry was looked for, except any that an order of spins or orbitals brings, so the crystal may be unstable against one.", "The values with spin–orbit coupling rest on a further run, with no atom moved and the spins started along c. All the others leave it out. With Pa to Cm we haven't tested the coupling's effect on the formation energy against measurement, and it can differ much between functionals and between programs.", "The hull is built from a list of measured and predicted phases of these elements, in the same method. Most of those were relaxed by a learned potential and then loosely by DFT, which in a few left the potential's cell as it was.", "In our tests the cohesive energies of Th to Cm missed by up to 1 eV per atom.", "The density takes Pu's mass number as 244.", "Our list of phases has no other structure of this formula, so none was compared.", "A partly filled 5f shell has several states in r²SCAN, and a calculation can end in one that is up to 0.1 eV per atom above the lowest, with another gap and another ranking of the magnetic orders.", "The moments on plutonium are the spins alone, without the orbital moment, which opposes the spin and is usually as large or larger. The real moments on plutonium, and their order, may be quite different, or they may vanish.", "Plutonium has no stable isotope, so this crystal is radioactive.", "r²SCAN can choose the wrong magnetic order, or give one to a crystal that really has none."], "caution": "Some of these results are doubtful; see the notes after them.", "values": {"formation_energy_eV_per_atom": -3.076, "energy_above_hull_meV_per_atom": 52, "cohesive_energy_eV_per_atom": 6.55, "band_gap_eV": 1.28, "gap_is_direct": false, "least_direct_gap_eV": 1.36, "density_g_per_cm3": 5.46, "volume_Å3_per_atom": 12.23, "magnetic_order": "ferromagnetic", "kind_of_order_is_decided_in_this_method": false, "net_moment_μB_per_formula_unit": 4.0, "formation_energy_with_spin_orbit_eV_per_atom": -3.092, "band_gap_with_spin_orbit_eV": 1.34, "dimensions_of_bonding": 3, "is_polar": false, "nearest_neighbours_Å": {"B–O": 1.38, "Pu–O": 2.25, "Ca–O": 2.37}, "neighbours": {"Ca": "6 O at 2.37 Å [CaO₆ octahedron, angles 86 to 94°]", "Pu": "6 O at 2.25 Å [PuO₆ octahedron, angles 86 to 94°]", "B": "3 O at 1.38 Å", "O": "1 B at 1.38 Å, 1 Pu at 2.25 Å and 1 Ca at 2.37 Å"}, "lowest_mixture_of_other_formulas": [{"formula": "CaB2O4", "space_group": "Pccn", "share_of_atoms": 0.7, "formation_energy_eV_per_atom": -2.935, "structure_is_from": "the Materials Project"}, {"formula": "PuO2", "space_group": "Fm-3m", "share_of_atoms": 0.3, "formation_energy_eV_per_atom": -3.581, "structure_is_from": "the Materials Project"}], "energy_above_that_mixture_meV_per_atom": 52}, "structure": {"cell": {"a": 4.986, "c": 17.04}, "sites": [["Ca", "3a", 0, 0, 0], ["Pu", "3b", 0, 0, 0.5], ["B", "6c", 0, 0, 0.2482], ["O", "18f", 0.0123, 0.2821, 0.2478]], "relaxed_in": "r²SCAN", "before_relaxation": {"source": "a calculated one from the Alexandria database", "space_group": "R-3", "cell": {"a": 5.05, "c": 16.958}, "sites": [["Ca", "3a", 0, 0, 0], ["Pu", "3b", 0, 0, 0.5], ["B", "6c", 0, 0, 0.2465], ["O", "18f", 0.0146, 0.2817, 0.2466]]}}, "notes_on_the_results": {"notes": ["Through its 6 O, Ca shares corners with 6 Pu and 6 B. Through its 6 O, Pu shares corners with 6 Ca and 6 B. Through its 3 O, B shares corners with 3 Ca and 3 Pu.", "The formation energy is relative to fcc Ca, distorted δ-Pu (not its usual form, antiferromagnetic in r²SCAN, unlike the real metal), α-rhombohedral B and O₂ molecules.", "The magnetic order is undecided, since the lowest states are too close to rank with confidence.", "The band gap is indirect, from a point near k = (0.33, 0.37, 0.07) to Γ. Both edges of the gap belong to the majority spin. The least direct gap within one spin lies at the zone-boundary point k = (0, 0.5, 1). r²SCAN puts the filled 5f levels of plutonium too high and the empty ones too low, so the real gap may be much wider than r²SCAN's, as it was by 1.5 to 2 eV in our tests of three dioxides. Here k is in the reciprocal axes of the conventional cell."]}, "run_times": {"relaxation_and_ground_state": ["The learned potential PET-OMat, first guess at the structure, which DFT may not use (10 atoms): 10 s on 4 vCPUs (AMD EPYC).", "r²SCAN single point, 8 runs (spin-polarised): from 20 s (10 atoms, 81 k-points, light settings) to 52 s (10 atoms, 320 k-points) on 4 vCPUs (Intel Xeon), summing to 4.0 min.", "r²SCAN single point, 5 runs (spin-polarised): from 18 s (20 atoms, 200 k-points) to 92 s (40 atoms, 64 k-points, light settings) on 16 vCPUs (Intel Xeon), summing to 3.1 min.", "r²SCAN relaxation (10 atoms, 81 k-points, spin-polarised, 8 steps): 37 s on 16 vCPUs (Intel Xeon).", "r²SCAN single point with band energies, 2 runs (10 atoms, 400 k-points, spin-polarised): 15 s (bands at 28 k-points) and 35 s (bands at 99 k-points) on 16 vCPUs (Intel Xeon).", "r²SCAN single point with band energies (10 atoms, 4×4×4 k-mesh, bands at 12 k-points, spin-polarised): 34 s on 4 vCPUs (Intel Xeon).", "r²SCAN+SOC single point with band energies (10 atoms, 4×4×4 k-mesh, bands at 12 k-points): 1.8 min on 4 vCPUs (Intel Xeon).", "Together these used 99 vCPU-minutes."]}}